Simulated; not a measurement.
{"formula": "PtCrRhO6", "space_group": "P-31c", "property": "magnetic moments under pressure", "method": {"name": "r²SCAN, from cells of slightly less and more volume with the shape and atoms relaxed, at 0 K", "program": "dft", "known_error": "In our tests of r²SCAN on three strongly magnetic metals, the net moment's fall with pressure was within 12% of the measured one in two of them, but three times too small in YFe₂, and in 29 crystals whose d ln m/d ln V was 1 or more, another meta-GGA found no magnetic order in half, and typically differed by a factor of two in the rest."}, "notes": ["The values leave out spin–orbit coupling.", "The remaining notes are on the crystal's structure and ground state.", "Without a U, r²SCAN can turn an insulating oxide or halide with moments into a metal.", "The magnetic orders were compared without spin–orbit coupling, which is strong on Rh, and can change which is lowest.", "r²SCAN can give a metal moments that are too large, or that the real one lacks, and can choose the wrong order."], "values": {"log_moment_slope_with_log_volume": 0.89, "hydrostatic_bulk_modulus_GPa": 236}, "structure": {"cell": {"a": 4.96, "c": 8.477}, "sites": [["Pt", "2c", "1/3", "2/3", 0.25], ["Cr", "2d", "2/3", "1/3", 0.25], ["Rh", "2b", 0, 0, 0], ["O", "12i", 0.0134, 0.3468, 0.6256]], "relaxed_in": "r²SCAN", "starting_structure": "a calculated one from the Alexandria database"}, "ground_state": {"method": "r²SCAN", "program": "dft", "energy_above_hull_meV_per_atom": 85, "magnetic_order": "ferrimagnetic"}, "notes_on_the_results": {"notes": ["With 2% less and more volume (steps of 0.02 in ln V), and the shape and atoms relaxed, in the same magnetic order, the pressure changes by +4.94 and −4.52 GPa, which is a bulk modulus of 236 GPa. Each 1% of volume changes a by 0.23% and c by 0.54%.", "The integral of the spin density's size, which is 0.40 μB per atom, changes by −1.80% when squeezed and by +1.75% when stretched, so d ln m/d ln V is 0.89. The net moment doesn't change."]}, "run_times": {"this_property": ["r²SCAN relaxation in a fixed cell, 5 runs (18 atoms, 600 k-points, spin-polarised): from 20 s (3 steps) to 29 s (4 steps) on 16 vCPUs, summing to 1.9 min."]}}